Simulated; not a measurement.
{"formula": "GaAlAs2", "space_group": "R3m", "property": "point defect", "of": {"defect": "Al on Ga's site"}, "method": {"name": "r²SCAN supercell at one k-point, searched from several starting structures in PBEsol, corrected for its size, and set against HSE06's band edges", "program": "VASP 6.6.1, with our DFT code for the band edges and the permittivity, and pydefect 0.10.1 for the correction", "known_error": "This sort of defect wasn't checked systematically, but donors' levels deeper than 0.1 eV were 0.4 eV from measured ones on average, and anion vacancies' 0.6 eV; formation energies were 0.5 eV off for Schottky and Frenkel pairs, nearly all in halides, and a like calculation of neutral oxygen vacancies was 0.8 eV off."}, "notes": ["Charges from +2 to −2 were calculated, in a supercell of 48 atoms whose images lie 10.6 Å apart. There, at one mean-value k-point, away from Γ, VASP relaxed twelve defect structures with PBEsol, and then, with r²SCAN, the best at each charge that the defect held. A relaxation stops, often at its first step in the second functional, once it is predicted to gain under 4 meV more in the first or 8 meV in the second, and that gain is counted. One that runs out of steps may have up to 50 meV left. The size correction (after Kumagai and Oba) uses a static permittivity of 11.7 to 11.8 by axis.", "An electron that might trap itself beside it wasn't sought. Only the nearest neighbours are listed, so longer bonds may be left out.", "The remaining notes are on the crystal's structure and ground state.", "The gap in r²SCAN is typically 20 to 30% too narrow, by our tests."], "structure": {"cell": {"a": 4.012, "c": 19.652}, "sites": [["Ga", "3a", 0, 0, 0], ["Al", "3a", 0, 0, 0.4995], ["As", "3a", 0, 0, 0.125], ["As", "3a", 0, 0, 0.6247]], "relaxed_in": "r²SCAN", "starting_structure": "a calculated one from the Materials Project"}, "values": {"host_band_gap_eV": 1.72, "stable_charges": [0], "transition_levels": [], "formation_energy_with_fermi_level_at_valence_band_top_eV": {"0": 0.02}, "formation_energy_with_fermi_level_in_mid_gap_eV": 0.02, "growth_for_these_energies": {"favours_the_defect": "most", "chemical_potentials_from_elements_at_0_K_eV": {"Al": -0.34, "Ga": 0.0}, "in_equilibrium_with": ["solid AlAs from the Materials Project"]}}, "ground_state": {"method": "r²SCAN", "program": "our DFT code", "energy_above_hull_meV_per_atom": 3, "magnetic_order": "none"}, "notes_on_the_results": {"notes": ["Aligned by the mean electrostatic potential, HSE06's valence-band top lies 0.20 eV below r²SCAN's, and its conduction-band bottom 0.19 eV above r²SCAN's, whose gap is 1.32 eV with the supercell's settings. Unless it is said below, a deep level stays put while those edges move, so its depth changes by that edge's shift.", "The defect is neutral at every Fermi level, with no level in the gap.", "At a charge of 0, it has 4 As at 2.45 Å, where Ga had 4 As at 2.46 Å.", "These energies put the crystal 3 meV per atom above its competing phases of other formulas, which is within the functional's error, so it is taken as level with them, which narrows the chemical potentials' range or fixes them."]}, "run_times": {"this_property": ["Our DFT code, r²SCAN single point (4 atoms, 108 k-points): 4 s on 4 vCPUs (AMD EPYC).", "Our DFT code, HSE06 single point with band energies (4 atoms, 196 k-points, bands at 1 k-point): 27 s on 16 vCPUs (AMD EPYC).", "Our DFT code, r²SCAN single point with band energies (4 atoms, 196 k-points, bands at 4 k-points): 8 s on 4 vCPUs (AMD EPYC).", "Our DFT code, r²SCAN DFPT Γ-point phonons, permittivity and Born charges with their ground state (4 atoms, 256 k-points, 864-point k-mesh for the density and further k-points of its own for the field's response): 47 s on 4 vCPUs (AMD EPYC 9R45).", "pydefect, finite-size charge corrections, 11 runs: 2 to 3 s each on 4 vCPUs (AMD EPYC), summing to 26 s.", "Its runs, timed or not, include those on the perfect crystal, and any on an element, but not those behind its hull of competing phases."]}}